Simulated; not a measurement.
{"formula": "C5H9N2O8Yb", "space_group": "C222_1", "property": "electric field gradients and quadrupole couplings", "method": {"name": "r²SCAN+rVV10", "program": "dft", "known_error": "In our tests on 74 crystals, none a known magnet or with a U, 83 quadrupole couplings lay typically 10% from the measured ones, but small ones can be far off, and in four salts with nearly degenerate d orbitals Fe's Mössbauer splittings were mostly 1.6 to 3 times too large."}, "notes": ["The gradients are for atoms at rest. Vzz is the tensor's principal value of largest size. A coupling is the size of eQVzz/h, for the isotope's tabulated quadrupole moment Q (Stone, IAEA, INDC(NDS)-0833, 2021). A site's number counts its element's sites in the structure's order.", "Spin–orbit coupling is left out, which can move the gradients at and beside Yb. In our tests it moved some heavy elements' by next to nothing, and Bi's in Bi₂Se₃ by over half.", "The gradients are those of the magnetic state, whose order, uneven filling of the orbitals or slight distortion can give a site a gradient or an asymmetry that the structure's symmetry forbids. Where it makes a site's atoms differ, the largest is given. An NQR line leaves out the hyperfine field of that order, which would split it.", "Our tests had no ²H, and no ¹⁴N in a molecule. Where water or a CH₃, NH₃ or NH₄ group turns, a measured coupling is an average, and can be far smaller.", "The remaining notes are on the crystal's structure and ground state.", "r²SCAN binds trivalent Yb too weakly, by about 0.6 eV for each Yb atom beyond its usual error, and divalent YbCl₂ by 0.4, in our tests against measurement. It also puts Yb's filled 4f levels too high, which narrows the gap of a compound of divalent Yb or closes it.", "Beside the open 4f shell of trivalent Ce, Eu or Yb, the gap in r²SCAN+rVV10 usually opens at the 4f levels, and was 4 to 8 times too narrow in our tests on five oxides.", "With spin–orbit coupling a gap in r²SCAN+rVV10 is usually too narrow, so it needn't be nearer the real one than the gap without.", "r²SCAN+rVV10 can choose the wrong magnetic order, or give one to a crystal that really has none."], "caution": "The crystal's structure or ground state is in some doubt; see the notes after the results.", "structure": {"cell": {"a": 6.578, "b": 18.173, "c": 8.327}, "sites": [["N", "8c", 0.1419, 0.0594, 0.1671], ["H", "4a", 0.7468, 0, 0], ["H", "4b", 0, 0.1526, 0.25], ["H", "4b", 0, 0.8092, 0.25], ["H", "8c", 0.1609, 0.0037, 0.1729], ["H", "8c", 0.215, 0.2105, 0.4419], ["H", "8c", 0.2396, 0.0908, 0.101], ["Yb", "4b", 0, 0.3565, 0.25], ["C", "4a", 0.579, 0, 0], ["C", "4b", 0, 0.0927, 0.25], ["C", "4b", 0, 0.8698, 0.25], ["C", "8c", 0.2372, 0.2569, 0.5259], ["O", "8c", 0.0126, 0.4502, 0.4256], ["O", "8c", 0.1658, 0.0979, 0.7251], ["O", "8c", 0.1729, 0.3189, 0.4838], ["O", "8c", 0.1741, 0.2554, 0.1567]], "relaxed_in": "r²SCAN+rVV10", "starting_structure": "a measured one from the Crystallography Open Database"}, "values": {"sites": {"N": {"Vzz_1e21_V_per_m2": -5.02, "asymmetry": 0.48, "Vzz_axis": "at 89° to the line to its nearest atom, an H", "isotope": "14N", "quadrupole_coupling_size_MHz": 2.48, "highest_NQR_line_MHz": 2.16}, "H1": {"Vzz_1e21_V_per_m2": 2.52, "asymmetry": 0.01, "isotope": "2H", "quadrupole_coupling_size_MHz": 0.174, "highest_NQR_line_MHz": 0.131}, "H2": {"Vzz_1e21_V_per_m2": 2.49, "asymmetry": 0.03, "isotope": "2H", "quadrupole_coupling_size_MHz": 0.172, "highest_NQR_line_MHz": 0.131}, "H3": {"Vzz_1e21_V_per_m2": 2.53, "asymmetry": 0.02, "isotope": "2H", "quadrupole_coupling_size_MHz": 0.175, "highest_NQR_line_MHz": 0.132}, "H4": {"Vzz_1e21_V_per_m2": 3.15, "asymmetry": 0.14, "isotope": "2H", "quadrupole_coupling_size_MHz": 0.218, "highest_NQR_line_MHz": 0.171}, "H5": {"Vzz_1e21_V_per_m2": 2.52, "asymmetry": 0.04, "isotope": "2H", "quadrupole_coupling_size_MHz": 0.174, "highest_NQR_line_MHz": 0.132}, "H6": {"Vzz_1e21_V_per_m2": 3.11, "asymmetry": 0.14, "isotope": "2H", "quadrupole_coupling_size_MHz": 0.215, "highest_NQR_line_MHz": 0.169}, "Yb": {"Vzz_1e21_V_per_m2": null}, "C1": {"Vzz_1e21_V_per_m2": 4.21, "asymmetry": 0.47}, "C2": {"Vzz_1e21_V_per_m2": 4.34, "asymmetry": 0.62}, "C3": {"Vzz_1e21_V_per_m2": 4.29, "asymmetry": 0.44}, "C4": {"Vzz_1e21_V_per_m2": 4.13, "asymmetry": 0.42}, "O1": {"Vzz_1e21_V_per_m2": -12.9, "asymmetry": 0.52, "isotope": "17O", "quadrupole_coupling_size_MHz": 7.99, "highest_NQR_line_MHz": 2.29}, "O2": {"Vzz_1e21_V_per_m2": -11.6, "asymmetry": 0.58, "isotope": "17O", "quadrupole_coupling_size_MHz": 7.2, "highest_NQR_line_MHz": 2.04}, "O3": {"Vzz_1e21_V_per_m2": -12.0, "asymmetry": 0.55, "isotope": "17O", "quadrupole_coupling_size_MHz": 7.43, "highest_NQR_line_MHz": 2.11}, "O4": {"Vzz_1e21_V_per_m2": -12.1, "asymmetry": 0.6, "isotope": "17O", "quadrupole_coupling_size_MHz": 7.47, "highest_NQR_line_MHz": 2.11}}}, "ground_state": {"method": "r²SCAN+rVV10", "program": "dft", "energy_above_hull_meV_per_atom": 122, "magnetic_order": "ferromagnetic", "kind_of_order_is_decided_in_this_method": false}, "notes_on_the_results": {"notes": ["In 10²¹ V/m², Vzz comes out as +9.89 (asymmetry 0.73) at Yb. That isn't given as a value, since the f shell may be partly filled, and this calculation can't be relied on for which of its orbitals are filled.", "By Löwdin's projections, N's p orbital along the axis of Vzz holds 1.57 electrons, and the two across it 1.30 each on average. These counts move charge from anions to cations, so they compare only between sites with like neighbours, and to about 0.03 electron. In our tests such counts followed large changes of a gradient, but not always those of about 10%.", "The remaining notes are on the crystal's structure and ground state.", "The magnetic order is undecided, since the lowest states are too close to rank with confidence."]}, "run_times": {"this_property": ["r²SCAN+rVV10 single point with electric field gradients (50 atoms, 100 k-points, spin-polarised): 2.7 min on 16 vCPUs (AMD EPYC).", "r²SCAN+rVV10 single point (50 atoms, 100 k-points, spin-polarised): 3.2 min on 16 vCPUs (AMD EPYC).", "Together these used 95 vCPU-minutes."]}}